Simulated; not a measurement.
{"formula": "KSb(NO3)F3", "space_group": "Pbca", "property": "refractive index and optical absorption", "method": {"name": "r²SCAN by independent particles, moved to HSE06's gap, without excitons, local fields, phonons or spin–orbit coupling", "program": "dft", "known_error": "In our tests on 54 crystals with direct gaps over 1.2 eV, it missed the refractive index measured below the gap by 3% on average, while Abbe numbers were about a quarter too high, and absorption near the edge was often only half the measured."}, "notes": ["If p, d or f levels of Sb form a band edge, spin–orbit coupling mixes them, which can brighten a weak or forbidden transition, though not one that parity forbids, and can shrink the spread between polarisations.", "The nitrate ion also absorbs light near 4.1 eV, by an excitation within the ion, which a band gap leaves out (in water at 303 nm: Holliman et al., 2017, Sci. Rep. 7, 11105).", "The remaining notes are on the crystal's structure and ground state.", "The gap in r²SCAN is typically 20 to 30% too narrow, by our tests."], "values": {"refractive_index_at_long_wavelengths": 1.63, "electronic_permittivity": 2.67, "refractive_index_at_589_nm": 1.66, "refractive_index_at_589_nm_by_polarisation": {"along a": 1.65, "along b": 1.66, "along c": 1.67}, "birefringence_at_long_wavelengths": 0.021, "birefringence_at_589_nm": 0.026, "abbe_number": 31, "onset_of_direct_absorption_at_1_per_μm_eV": 4.85, "onset_above_band_gap_eV": 0.09, "onset_of_direct_absorption_at_10_per_μm_eV": 4.91, "direct_absorption_at_589_nm_per_μm": 0, "efficiency_of_an_ideal_solar_cell_0.5_μm_thick_by_direct_absorption_percent": 0.0}, "structure": {"cell": {"a": 7.867, "b": 18.039, "c": 7.859}, "sites": [["K", "8c", 0.0758, 0.1848, 0.0761], ["Sb", "8c", 0.0738, 0.1071, 0.5503], ["N", "8c", 0.1295, 0.0045, 0.1426], ["O", "8c", 0.0238, 0.0395, 0.2286], ["O", "8c", 0.1508, 0.5647, 0.6721], ["O", "8c", 0.2123, 0.0346, 0.0277], ["F", "8c", 0.0829, 0.6843, 0.039], ["F", "8c", 0.1229, 0.1795, 0.7286], ["F", "8c", 0.2373, 0.1577, 0.4034]], "relaxed_in": "r²SCAN", "starting_structure": "a measured one from the Crystallography Open Database"}, "ground_state": {"method": "r²SCAN", "program": "dft", "energy_above_hull_meV_per_atom": 115, "magnetic_order": "none"}, "notes_on_the_results": {"notes": ["Every transition is moved up by 1.06 eV, which makes the least direct gap 4.79 eV, as in HSE06. The band gap in HSE06 is 4.75 eV, and without phonons nothing is absorbed between the two.", "The transition across r²SCAN's least direct gap, at Γ, is forbidden or nearly so: its Kane energy 2|p|²/m is under 0.01 eV. The first transition at that point whose mean Kane energy is 1 eV or more lies 0.20 eV higher.", "Some polarisation reaches 1 per μm at 4.84 eV, and at 4.99 eV all of them do, a spread of 0.15 eV. By axis, it is first reached at 4.84 eV along a, 4.99 eV along b and 4.84 eV along c.", "Up to 12 eV, the mean ε₂, smoothed by 0.1 eV, has 6 peaks, of which the lowest in energy and the most prominent are 1.5 at 5.4 eV, 4.6 at 6.7 eV, 2.1 at 8.0 eV and 1.8 at 8.8 eV.", "The onsets share the error of HSE06's gap. In our tests on crystals other than halides to which it gave 4 to 6 eV, HSE06 missed 14 measured band gaps by 0.4 eV on average, nearly always too narrow, and 28 edges of absorption by as much, either way."]}, "run_times": {"this_property": ["HSE06 single point with band energies (72 atoms, 9 k-points, bands at 1 k-point): 39 s on 32 vCPUs (AMD EPYC).", "r²SCAN single point with independent-particle optics (72 atoms, 18 k-points, 501 bands, k·p interpolation between the k-points): 2.8 min on 16 vCPUs (AMD EPYC).", "r²SCAN single point with independent-particle optics (72 atoms, 18 k-points, 1 k-point for the optics, 128 empty bands): 61 s on 16 vCPUs (Intel Xeon).", "Together these used 82 vCPU-minutes."]}}